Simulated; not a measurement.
{"formula": "Ag6I5Cl", "space_group": "P3m1", "property": "Bader charges", "method": {"name": "r²SCAN+rVV10, with Bader's analysis of the density", "program": "our DFT code", "known_error": "In our tests on over 100 crystals, our DFT code's and VASP's mean charges of an element differed by 0.01 e in the median, and by about 0.3 e at most, in perchlorates, where our DFT code's match a calculation with all the electrons."}, "notes": ["Sites are numbered by element in the order of the structure's list, and are given only where an element's atoms differ by 0.05 e or more.", "A Bader charge is not an oxidation state: in a salt it's usually smaller, and in an alloy it also counts how the atoms share the space.", "Our own script averages the atoms' charges, and gives any maximum of the density on a bond between two like atoms of a non-metal or metalloid to those atoms.", "The values leave out spin–orbit coupling.", "The remaining notes are on the crystal's structure and ground state.", "r²SCAN+rVV10 puts Cu's and Ag's filled d levels too high, so such a compound's gap is typically 1 to 2 eV too narrow, and can close.", "With spin–orbit coupling a gap in r²SCAN+rVV10 is usually too narrow, so it needn't be nearer the real one than the gap without."], "structure": {"cell": {"a": 4.428, "c": 21.582}, "sites": [["Ag", "1a", 0, 0, 0], ["Ag", "1a", 0, 0, 0.3153], ["Ag", "1a", 0, 0, 0.6544], ["Ag", "1b", "1/3", "2/3", 0.2348], ["Ag", "1b", "1/3", "2/3", 0.9293], ["Ag", "1c", "2/3", "1/3", 0.5841], ["I", "1a", 0, 0, 0.5217], ["I", "1a", 0, 0, 0.8672], ["I", "1b", "1/3", "2/3", 0.062], ["I", "1b", "1/3", "2/3", 0.371], ["I", "1c", "2/3", "1/3", 0.7168], ["Cl", "1a", 0, 0, 0.1948]], "relaxed_in": "r²SCAN+rVV10", "starting_structure": "a calculated one, made by putting other elements into a structure from the Materials Project or the Crystallography Open Database and relaxing it with the learned potential PET-OMat"}, "values": {"mean_charges_e": {"Ag": 0.35, "I": -0.3, "Cl": -0.58}, "charges_of_unlike_sites_e": {"Ag1": 0.31, "Ag2": 0.35, "Ag3": 0.31, "Ag4": 0.51, "Ag5": 0.31, "Ag6": 0.3}, "mean_basin_volumes_Å3": {"Ag": 21.6, "I": 41.3, "Cl": 28.8}}, "ground_state": {"method": "r²SCAN+rVV10", "program": "our DFT code", "energy_above_hull_meV_per_atom": 23, "magnetic_order": "none"}, "run_times": {"this_property": ["Our DFT code, r²SCAN+rVV10 single point with Bader charges (12 atoms, 144 k-points): 65 s on 4 vCPUs (Intel Xeon)."]}}